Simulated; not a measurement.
{"formula": "Sr3Ge2B6O16", "space_group": "P-1", "property": "point defect", "of": {"defect": "interstitial O"}, "method": {"name": "r²SCAN supercell at one k-point, searched from several starting structures in PBEsol, corrected for its size, and set against HSE06's band edges", "program": "VASP 6.6.1, with our DFT code for the band edges and the permittivity, and pydefect 0.10.1 for the correction"}, "notes": ["Charges from +2 to −2 were calculated, in a supercell of 108 atoms whose images lie 10.2 Å apart. There, at one mean-value k-point, away from Γ, VASP relaxed 16 defect structures with PBEsol, and then, with r²SCAN, the best at each charge that the defect held. A relaxation stops, often at its first step in the second functional, once it is predicted to gain under 4 meV more in the first or 8 meV in the second, and that gain is counted. One that runs out of steps may have up to 50 meV left. The size correction (after Kumagai and Oba) uses a static permittivity of 7.4 to 9.2 by axis.", "Each charge's spin was chosen at a k-point that splits degenerate levels, and in PBEsol unless another came close there, so a higher one may be the true one. Only its likeliest places were calculated, so a lower one may have been missed. Only the nearest neighbours are listed, so longer bonds may be left out.", "The remaining notes are on the crystal's structure and ground state.", "The gap in r²SCAN is typically 20 to 30% too narrow, by our tests."], "caution": "Some of these results are doubtful; see the notes after them.", "values": {"stable_charges": null, "transition_levels": null, "formation_energy_with_fermi_level_at_valence_band_top_eV": null, "formation_energy_with_fermi_level_in_mid_gap_eV": null}, "structure": {"cell": {"a": 5.005, "b": 7.343, "c": 8.483, "alpha": 76.49, "beta": 77.2, "gamma": 89.74}, "sites": [["Sr", "1a", 0, 0, 0], ["Sr", "2i", 0.0967, 0.593, 0.7575], ["Ge", "2i", 0.2991, 0.1856, 0.553], ["B", "2i", 0.2707, 0.7422, 0.3042], ["B", "2i", 0.46, 0.3117, 0.9606], ["B", "2i", 0.4611, 0.0903, 0.2409], ["O", "2i", 0.0293, 0.3074, 0.6406], ["O", "2i", 0.1869, 0.3216, 0.9883], ["O", "2i", 0.266, 0.1827, 0.3535], ["O", "2i", 0.2935, 0.9639, 0.6885], ["O", "2i", 0.3312, 0.9347, 0.2043], ["O", "2i", 0.3748, 0.6112, 0.1974], ["O", "2i", 0.3871, 0.704, 0.454], ["O", "2i", 0.409, 0.7719, 0.9147]], "relaxed_in": "r²SCAN", "starting_structure": "a measured one from the Crystallography Open Database"}, "ground_state": {"method": "r²SCAN", "program": "our DFT code", "energy_above_hull_meV_per_atom": 0, "magnetic_order": "none"}, "notes_on_the_results": {"notes": ["The band edges are HSE06's, by our DFT code, 6.6 eV apart. Aligned by the mean electrostatic potential, HSE06's valence-band top lies 0.87 eV below r²SCAN's, and its conduction-band bottom 0.36 eV above r²SCAN's, whose gap is 5.38 eV with the supercell's settings. Unless it is said below, a deep level stays put while those edges move, so its depth changes by that edge's shift.", "The defect's levels aren't settled, since at a charge of +2 a run didn't finish or didn't settle.", "The study goes on without counting those runs of the defect, so none of the numbers below is settled. As the Fermi level rises through the gap, the defect's charge goes from +1 to 0, then −1, then −2. (+1/0) lies 1.08 eV above the valence-band top and 5.53 eV below the conduction-band bottom. (0/−1) lies 2.35 eV above the valence-band top and 4.26 eV below the conduction-band bottom. (−1/−2) lies 2.99 eV above the valence-band top and 3.62 eV below the conduction-band bottom.", "At a charge of −2, it has 2 Ge at 1.82 Å. At a charge of −1, with one unpaired electron and 66% of the atoms' spin on one O, it has 2 Ge at 1.94 Å and 2 O at 2.28 Å. At a charge of 0, it has 1 O at 1.49 Å. At a charge of +1, with one unpaired electron and 70% of the atoms' spin on two O, it has 1 O at 1.42 Å.", "Formation energy, not settled: 1.75 eV with the Fermi level in mid-gap (1.94 eV at the valence-band top and −4.86 eV at the conduction-band bottom), under the conditions of growth that favour the defect most, with a chemical potential, counted from the element at 0 K, of −1.10 eV for O, in equilibrium with O₂ gas at 1000 K and 1 bar. Under the conditions that favour it least, it costs 1.77 eV more. Where the energy is below zero, the defect would form until it had moved the Fermi level.", "At a charge of −1 the defect can capture an electron from the conduction-band bottom, which frees 3.62 eV. Its luminescence isn't settled, since its levels aren't, so these numbers are only for information. The atoms then move, by 3.6 amu^½ Å in mass-weighted distance, and give 1.86 eV to phonons, so the emission peaks at 1.75 eV. Of that relaxation, 0.47 eV is the correction for the cell's size, mostly for the ions' polarisation beyond it. The motion and its forces are only those within the cell. By the forces that set off that motion, the phonons' mean energy is 69 meV, and so the Huang–Rhys factor is 27. That makes the band 0.84 eV wide at half its height in the cold, and 0.90 eV at 300 K. The two states' parabolas cross 0.41 eV up, which is the classical barrier to capture without light. Any error in HSE06's gap passes into these energies.", "At a charge of +2 at least one starting structure didn't settle, or rearranged the whole cell, and is left out."], "on_the_method": {"known_error": "This sort of defect wasn't checked systematically, but donors' levels deeper than 0.1 eV were 0.4 eV from measured ones on average, and anion vacancies' 0.6 eV; formation energies were 0.5 eV off for Schottky and Frenkel pairs, nearly all in halides, and a like calculation of neutral oxygen vacancies was 0.8 eV off."}}, "run_times": {"this_property": ["Our DFT code, r²SCAN single point (27 atoms, 36 k-points): 20 s on 4 vCPUs (Intel Xeon).", "Our DFT code, HSE06 single point with band energies (27 atoms, 24 k-points, bands at 1 k-point): 2.9 min on 16 vCPUs (Intel Xeon).", "Our DFT code, r²SCAN single point with band energies (27 atoms, 72 k-points, bands at 4 k-points): 16 s on 16 vCPUs (Intel Xeon).", "Our DFT code, r²SCAN DFPT Γ-point phonons, permittivity and Born charges with their ground state (27 atoms, 36 k-points, further k-points of its own for the field's response): 73 s on 16 vCPUs (AMD EPYC).", "pydefect, finite-size charge corrections, 16 runs: 2 to 4 s each on 4 vCPUs, summing to 37 s.", "Its runs, timed or not, include those on the perfect crystal, and any on an element, but not those behind its hull of competing phases."]}}